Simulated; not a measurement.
{"formula": "SiC", "space_group": "P6_3mc", "property": "vacancy", "of": {"defect": "Si vacancy", "site": ["Si", "2b", "1/3", "2/3", 0.8751], "charge": 0}, "method": {"name": "r²SCAN supercell, relaxed in a fixed cell", "program": "dft", "known_error": "In 25 pure metals the vacancy's energy was 0.3 eV from the measured one on average and up to 1.1 eV off, and five vacancies other than O's in compounds with a gap were 0.2 to 1.1 eV too low; no alloy or metallic compound was checked, and of magnetic compounds only two oxides, whose O vacancies were 0.3 and 0.9 eV too high."}, "notes": ["It is in a supercell of 288 atoms that repeats every 9.2 Å.", "In the compound the chemical potential of Si is at most its element's, and wherever it is lower, the vacancy costs less by as much.", "Only the neutral defect was calculated, though in a crystal with a gap a charged one may cost less.", "An element's sites are numbered in the order in which the structure lists them.", "The remaining notes are on the crystal's structure and ground state.", "The gap in r²SCAN is typically 20 to 30% too narrow, by our tests."], "caution": "The crystal's structure or ground state is in some doubt; see the notes after the results.", "values": {"formation_energy_with_its_atom_put_in_its_element_eV": 7.55, "the_same_with_no_atom_moved_eV": 8.37, "element_as": "Si (space group Fd-3m)", "change_of_net_moment_muB": 0.0}, "structure": {"cell": {"a": 3.078, "c": 40.289}, "sites": [["Si", "2a", 0, 0, 0], ["Si", "2a", 0, 0, 0.125], ["Si", "2a", 0, 0, 0.2501], ["Si", "2b", "1/3", "2/3", 0.0625], ["Si", "2b", "1/3", "2/3", 0.3125], ["Si", "2b", "1/3", "2/3", 0.4376], ["Si", "2b", "1/3", "2/3", 0.6876], ["Si", "2b", "1/3", "2/3", 0.8751], ["C", "2a", 0, 0, 0.0469], ["C", "2a", 0, 0, 0.1719], ["C", "2a", 0, 0, 0.297], ["C", "2b", "1/3", "2/3", 0.1095], ["C", "2b", "1/3", "2/3", 0.3594], ["C", "2b", "1/3", "2/3", 0.4844], ["C", "2b", "1/3", "2/3", 0.7346], ["C", "2b", "1/3", "2/3", 0.9221]], "relaxed_in": "r²SCAN", "starting_structure": "a calculated one from the Materials Project"}, "ground_state": {"method": "r²SCAN", "program": "dft", "energy_above_hull_meV_per_atom": 0, "magnetic_order": "none"}, "notes_on_the_results": {"notes": ["Of the sites that DFT relaxed, the cheapest is Si8.", "Relaxing moves the nearest atoms: 4 C by 0.19 Å outwards.", "Some of its spins oppose each other, with up to 0.4 μB on one atom. The crystal's gap in r²SCAN is 2.34 eV, and the vacancy leaves 2.0 empty states in it, about 1.3 eV above the valence band, and 2.0 empty states in it, about 1.9 eV above the valence band (from 1.7 to 2.2 eV in this cell).", "A learned potential (PET-OMat) gave DFT its first guesses, and found no other low minimum by pushing the atoms around this vacancy. Some other sites ended in another state of the spins, and might lie about as low in this one's. Also relaxed: Si4, at the same energy (its largest move is C's 0.20 Å); Si7, 0.01 eV higher (its largest move is C's 0.20 Å); Si5, 0.03 eV higher (its largest move is C's 0.20 Å); Si6, 0.05 eV higher; Si2, 0.06 eV higher; Si1, 0.34 eV higher; Si3, 0.36 eV higher.", "The remaining notes are on the crystal's structure and ground state.", "One structure of this formula that might lie lower, SiC (a second form in space group R3m, with 98 atoms in its primitive cell), went uncalculated, so the energy above the hull may be too low."]}, "run_times": {"this_property": ["Choice of a supercell: 1 s on 16 vCPUs (AMD EPYC).", "The learned potential PET-OMat, relaxations of a supercell with a vacancy (287 atoms, 8 defect positions): 3.0 min on 16 vCPUs (Intel Xeon).", "r²SCAN relaxation in a fixed cell, 23 runs (4 k-points): from 55 s (287 atoms, 5 steps) to 3.5 min (287 atoms, spin-polarised, 4 steps) on 16 vCPUs, summing to 42 min.", "r²SCAN single point, 44 runs (287 atoms, spin-polarised): from 77 s (4 k-points) to 13 min (9 k-points) on 16 vCPUs, summing to 2.4 h.", "r²SCAN single point, 2 runs (32 atoms): 12 s (36 k-points) and 17 s (81 k-points) on 4 vCPUs (AMD EPYC).", "Together these used 50 vCPU-hours.", "Its runs, timed or not, include those on the perfect crystal, but not any shared ones behind its element's energy."]}}